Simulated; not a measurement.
{"step": "CH3NHC* → CH2NHC* + H*", "face": "Ni(111)", "about": "Part of a network of reactions for the thermal atomic layer deposition of Ni on itself. The slab was cut from the crystal at rev-vdW-DF2's lattice (a = 3.497 Å), and is 6.1 Å thick, with its lowest 50% of atoms held. It's a magnet in rev-vdW-DF2, with up to 0.7 μB on an atom, and the learned potentials that proposed its structures take no spin. In rev-vdW-DF2's tests of this slab with Cl, CO and an adatom, a finer k-mesh than the energies' moved an energy of adsorption by up to 0.01 eV (0.8%), a wider cell (where the site was the same) by 0.007 eV (0.4%), and more held layers by 0.01 eV (0.6%), where the percentages are of those energies' mean size. r²SCAN+rVV10 makes the clean slab a stronger magnet than rev-vdW-DF2 does (0.81 μB an atom against 0.65), and can stand apart on it: counted from CH₄ and H₂, it puts a C atom 0.48 eV higher, against at most 0.13 on the pure metals without spin.", "method": "Plane-wave PAW DFT in our DFT code. rev-vdW-DF2 made the structures and vibrations, from starts that learned potentials proposed, and r²SCAN+rVV10, optB88-vdW and RPBE are single points on those structures. optB88-vdW is close kin to rev-vdW-DF2, so their agreement shows little, and RPBE has no dispersion, so it binds large fragments too weakly. A star marks what is adsorbed. Each fragment is alone in its cell on a clean face, where a film that grows is crowded and rough. Energies are electronic, with no zero-point energy unless they say so. The slab is Ni64, with its lowest 32 atoms held, in a cell of 0.85 nm² by 22.5 Å, with a dipole correction. Its k-mesh is 2×2 shifted for structures and 3×3 shifted for energies, which are extrapolated from a Gaussian smearing of 0.2 eV. Each energy had a search for lower electronic states. rev-vdW-DF2's also tested for a magnet, and the other methods have spin only where it found one. Wavenumbers are with the slab held still, so by the reduced mass the stretch of a bond to one of its atoms is too low, by up to about half where that atom is much the lighter. Reactants and products are each at their lowest found, and apart, from runs that aren't among those timed here. Atoms count as bonded within 1.22 times the sum of their covalent radii plus 0.1 Å, and hollows of different stacking aren't told apart.", "search": "The learned potential PET-MAD began 18 scans and 40 guesses with the bonds half made, and refined the lowest, which it also tried at 24 other places. Another learned potential climbed from 32 copies of the lowest tops. DFT tried 3 of the lowest paths, and a lower one may exist. Moves between sites and conformers are taken to be faster than the step. One calculator jumped between all these structures, which is the likely cause of any warning on its trajectory's energy.", "known_errors": ["Against 15 barriers of small molecules on Ru, Rh, Ir and NiAl, derived from measurements (three are those of functionals that match molecular beams, one of them RPBE), the mean absolute error was 0.41 eV (46% of the mean size) in rev-vdW-DF2, 0.50 (55%) in r²SCAN+rVV10, 0.35 (39%) in optB88-vdW and 0.16 (18%) in RPBE. On average rev-vdW-DF2 put the 7 from the gas 0.56 eV (77%) too low, the 5 splittings on the surface 0.29 eV (31%) too low and the 3 recombinations 0.28 eV (22%) too high. In rev-vdW-DF2, 29 differences between them of over 0.2 eV (0.87 on average) were 58% off, and 86% had the right sign. So rev-vdW-DF2 missed our pass mark (0.2 eV and 25%, with differences under 50% off and 85% right in sign). RPBE met it. Trends between faces are barely tested. No measured case had a halogen, a precursor or a large ligand, or was on Mo or a silicide.", "A random 162 steps were searched again on PET-MAD alone, about three times as hard and from another seed. In rev-vdW-DF2 its top was over 0.1 eV lower (about 14% of a typical barrier) in 24, and that much higher in 11. Only 10 of the lower ones were converged saddles that lead to the products, and those were at most 0.5 eV lower.", "As a test of the program alone, VASP made r²SCAN+rVV10 single points on the same structures for 1099 steps of smaller fragments without spin. Its barriers differed from our DFT code's by a mean 0.004 eV (0.6% of their mean size), and by at most 0.03."], "outcome": "The top is a saddle that was converged on DFT's forces, with a negative curvature along its mode. DFT relaxations from its two sides gave the structures before and after it. Those could stop at 0.05 eV/Å, so either may be a shelf and no true minimum.", "top_above_the_reactants_eV": {"rev-vdW-DF2": 1.25, "r²SCAN+rVV10": 1.31, "optB88-vdW": 1.34, "RPBE": 1.57, "range": "0.32 eV, 23% of their mean size (0.09 eV without RPBE)"}, "reaction_energy_eV": {"rev-vdW-DF2": 0.63, "r²SCAN+rVV10": 0.57, "optB88-vdW": 0.71, "RPBE": 1.04, "range": "0.47 eV, 64% of their mean size (0.14 eV without RPBE)", "signs": "agree"}, "rates": {"about": "By transition-state theory, at kT/h over the highest in free energy of the top and the two sides, with no tunnelling, diffusion or count of equivalent paths. Where two fragments meet, a constant is per site, and is to be multiplied by both coverages. The adsorbate's atoms vibrate harmonically on a rigid slab, with imaginary modes and those under 50 cm⁻¹ raised to that, which understates the entropy of what is loosely bound.", "°C": [200, 300, 400], "forward": {"rev-vdW-DF2_zero_point_change_to_the_top_eV": -0.18, "rev-vdW-DF2_prefactor_over_the_top_at_300_°C_per_s": "3.3e+11", "log10_rate_constant_per_s": {"rev-vdW-DF2": [0.0, 2.1, 3.5], "r²SCAN+rVV10": [-0.5, 1.6, 3.1], "optB88-vdW": [-0.9, 1.3, 2.9], "RPBE": [-3.3, -0.7, 1.2], "range": [3.3, 2.8, 2.3], "range_without_RPBE": [0.9, 0.8, 0.6]}}, "backward": {"rev-vdW-DF2_zero_point_change_to_the_top_eV": -0.05, "rev-vdW-DF2_prefactor_over_the_top_at_300_°C_per_s": "1.6e+13", "log10_rate_constant_per_s": {"rev-vdW-DF2": [7.0, 8.1, 9.0], "r²SCAN+rVV10": [5.8, 7.1, 8.1], "optB88-vdW": [6.9, 8.1, 8.9], "RPBE": [8.1, 9.1, 9.7], "range": [2.3, 2.0, 1.6], "range_without_RPBE": [1.2, 1.0, 0.9]}}}, "in_rev-vdW-DF2": {"apart": {"CH3NHC*": "C to 3 Ni", "CH2NHC*": "C to 3 Ni; N to 1 Ni; C to 1 Ni", "H*": "H to 3 Ni"}, "along_the_path": {"before": {"eV_against_the_top_on_the_structures_mesh": -1.23, "parting_C4–H5_Å": 1.1, "bonded": "C to 3 Ni"}, "top": {"eV_against_the_top_on_the_structures_mesh": 0.0, "parting_C4–H5_Å": 1.62, "bonded": "C to 3 Ni; C to 1 Ni; H to 1 Ni"}, "after": {"eV_against_the_top_on_the_structures_mesh": -0.47, "parting_C4–H5_Å": 2.51, "bonded": "C to 3 Ni; C to 1 Ni; H to 3 Ni"}}, "at_the_top": {"bonds_to_the_slab_Å": {"C1–Ni(s)": [1.83, 1.87, 1.89], "C4–Ni(s)": [2.17], "H5–Ni(s)": [1.57]}, "own_bonds_Å": {"C1–N2": 1.36, "N2–H3": 1.02, "N2–C4": 1.43, "C4–H6": 1.1, "C4–H7": 1.1}, "bader_charge_e": -0.37, "bader_charges_e": {"C1": 0.05, "N2": -1.09, "H3": 0.4, "C4": 0.22, "H5": -0.07, "H6": 0.05, "H7": 0.07}, "work_function_eV": {"clean": 5.33, "with_it": 4.31}, "d_band_centre_of_the_bonded_atoms_when_clean_eV": -1.46, "moment_of_the_cell_μB": {"clean": 41.45, "with_it": 39.3}, "largest_move_of_a_slab_atom_Å": 0.22, "wavenumbers_cm-1": "870i 137 193 235 302 403 419 451 512 577 670 965 1044 1142 1229 1361 1417 1577 2956 3042 3405", "structure_Å": "C1 0.00 0.00 1.19; N2 -0.72 0.12 2.34; H3 -0.68 -0.63 3.03; C4 -1.88 0.97 2.31; H5 -2.97 0.36 1.28; H6 -2.58 0.70 3.11; H7 -1.63 2.04 2.35; Ni(s) -1.09 -0.90 -0.06; Ni(s) 0.18 1.36 -0.02; Ni(s) 1.36 -0.81 0.21; Ni(s) -2.31 1.31 0.22"}}, "run_times": ["a search for a fragment's poses with the learned potential PET-MAD (71 atoms): 365 s on 16 vCPUs (AMD EPYC).", "a search for a step's saddles with the learned potential PET-MAD (71 atoms): 1,215 s on 16 vCPUs (AMD EPYC).", "rev-vdW-DF2 search for a saddle and its ends in our DFT code, with the learned potential PET-MAD choosing the steps, 2 runs (71 atoms): 1,000 to 1,700 s each on 16 vCPUs (AMD EPYC, Intel Xeon).", "rev-vdW-DF2 relaxation of a slab in our DFT code (64 atoms): 78 s on 16 vCPUs (AMD EPYC).", "rev-vdW-DF2 single point on a slab in our DFT code, with a search for lower electronic states, 3 runs (64 to 71 atoms): 145 to 296 s each on 16 vCPUs (AMD EPYC, Intel Xeon).", "r²SCAN+rVV10 single point on a slab in our DFT code, with a search for lower electronic states, 2 runs (64 to 71 atoms): 550 to 911 s each on 16 vCPUs (Intel Xeon).", "optB88-vdW single point on a slab in our DFT code, with a search for lower electronic states, 2 runs (64 to 71 atoms): 158 to 568 s each on 16 vCPUs (AMD EPYC, Intel Xeon).", "RPBE single point on a slab in our DFT code, with a search for lower electronic states, 2 runs (64 to 71 atoms): 233 to 316 s each on 16 vCPUs (Intel Xeon).", "searches for saddles and their ends with a learned potential, and not DFT (71 atoms): 6 s on one shared H100.", "rev-vdW-DF2 force constants of an adsorbate by finite differences in our DFT code, 2 runs (71 atoms): 681 to 936 s each on 16 vCPUs (AMD EPYC, Intel Xeon)."]}